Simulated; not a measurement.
{"formula": "Fr2Cr3Se6", "space_group": "C2/m", "property": "band gap", "method": {"name": "HSE06, without phonons or spin–orbit coupling", "program": "dft", "known_error": "In our tests HSE06 left no gap in two magnets that are measured to have one of about 1 eV or more."}, "notes": ["The calculation keeps the crystal's symmetry, so it could miss a gap that needs orbitals or charges to order, or atoms to pair.", "The remaining notes are on the crystal's structure and ground state.", "Nearly all the compounds of Fr from which the hull is built are copies of like elements' compounds, so a missing competing phase is likelier than usual.", "Without a U, r²SCAN+rVV10 can turn an insulating sulfide or selenide with moments into a metal, as r²SCAN did GaV₄S₈ in our tests, though most such metals had no gap in HSE06 either.", "r²SCAN+rVV10 can give a metal moments that are too large, or that the real one lacks, and can choose the wrong order."], "caution": "The crystal's structure or ground state is in some doubt; see the notes after the results.", "structure": {"cell": {"a": 6.415, "b": 11.117, "c": 8.763, "beta": 104.17}, "sites": [["Fr", "4g", 0, 0.1666, 0], ["Cr", "2c", 0, 0, 0.5], ["Cr", "4h", 0, 0.3321, 0.5], ["Se", "4i", 0.2831, 0, 0.3374], ["Se", "8j", 0.2229, 0.1647, 0.6628]], "relaxed_in": "r²SCAN+rVV10", "starting_structure": "a guess, made by putting other elements into another crystal's structure, with its cell estimated from like compounds, by learned potentials and a fit to DFT's volumes"}, "values": {"band_gap_eV": 0.0}, "ground_state": {"method": "r²SCAN+rVV10", "program": "dft", "energy_above_hull_meV_per_atom": 26, "band_gap_eV": 0.0, "band_gap_with_spin_orbit_eV": 0.0, "magnetic_order": "ferromagnetic", "kind_of_order_is_decided_in_this_method": false}, "notes_on_the_results": {"notes": ["It isn't counted as a half-metal in HSE06: the minority spin has a gap of 2.51 eV, but the Fermi level lies at or beyond its lower edge.", "The remaining notes are on the crystal's structure and ground state.", "The magnetic order is undecided, since the lowest states are too close to rank with confidence."]}, "run_times": {"this_property": ["HSE06 single point with band energies, 2 runs (11 atoms, 30 k-points, bands at 10 k-points, spin-polarised): 49 to 84 s each on 32 vCPUs (Intel Xeon).", "PBEsol+U single point, 6 runs (11 atoms, 12 k-points, spin-polarised): 29 to 39 s each on 4 vCPUs (Intel Xeon), summing to 3.2 min.", "PBEsol+U search for the lowest filling of the orbitals (11 atoms, 12 k-points, spin-polarised, light settings): 22 s on 4 vCPUs (Intel Xeon).", "Together these used 85 vCPU-minutes."]}}